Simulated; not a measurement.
{"formula": "C11H6Li2N6O", "space_group": "Ima2", "property": "band gap", "method": {"name": "HSE06, without phonons or spin–orbit coupling, but for the values that name the coupling", "program": "dft", "known_error": "In our tests on crystals other than halides to which it gave 4 to 6 eV, HSE06 missed 14 measured band gaps by 0.4 eV on average, nearly always too narrow, and 28 edges of absorption by as much, either way."}, "notes": ["Coordinates of k are in the reciprocal axes of the conventional cell."], "structure": {"cell": {"a": 7.938, "b": 11.326, "c": 14.631}, "sites": [["Li", "4b", 0.25, 0.1838, 0], ["Li", "4b", 0.25, 0.2161, 0.3062], ["C", "4b", 0.25, 0.0291, 0.8247], ["C", "4b", 0.25, 0.0209, 0.7225], ["C", "4b", 0.25, 0.5244, 0.9147], ["C", "4b", 0.25, 0.5353, 0.63], ["C", "4b", 0.25, 0.5847, 0.3754], ["C", "4b", 0.25, 0.6364, 0.6845], ["C", "4b", 0.25, 0.6293, 0.9653], ["C", "8c", 0.0977, 0.6827, 0.7156], ["C", "8c", 0.097, 0.6834, 0.9873], ["O", "4b", 0.25, 0.1244, 0.8652], ["N", "4b", 0.25, 0.0483, 0.0844], ["N", "4b", 0.25, 0.0624, 0.3727], ["N", "8c", 0.0292, 0.221, 0.2415], ["N", "8c", 0.0309, 0.2283, 0.5036], ["H", "4b", 0.25, 0.1066, 0.6893], ["H", "4b", 0.25, 0.5705, 0.4488], ["H", "8c", 0.14, 0.6368, 0.3551], ["H", "8c", 0.1407, 0.5308, 0.2007]], "relaxed_in": "r²SCAN+rVV10", "starting_structure": "a calculated one from the Materials Cloud three-dimensional crystals database, as copied in the data set Massive Atomic Diversity"}, "values": {"band_gap_eV": 4.06, "gap_type": "indirect, but nearly direct", "valence_top_at": "Γ", "conduction_bottom_at": "zone-boundary point k = (0, 0, 1)", "least_direct_gap_eV": 4.08, "least_direct_gap_at": "zone-boundary point k = (0, 0, 1)", "band_gap_with_spin_orbit_eV": 4.06}, "ground_state": {"method": "r²SCAN+rVV10", "program": "dft", "energy_above_hull_meV_per_atom": 317, "band_gap_eV": 3.14, "magnetic_order": "none"}, "notes_on_the_results": {"notes": ["Spin–orbit coupling doesn't change the gap in r²SCAN on this structure, and so is taken not to change HSE06's."]}, "run_times": {"this_property": ["HSE06 single point with band energies (52 atoms, 16 k-points, bands at 3 k-points): 48 s on 32 vCPUs (AMD EPYC).", "r²SCAN single point, 2 runs (52 atoms): 8 s (3×3×3 k-mesh) and 15 s (72 k-points) on 16 vCPUs (AMD EPYC).", "r²SCAN single point with band energies, 2 runs (52 atoms, 3×3×3 k-mesh): 13 s (bands at 9 k-points) and 25 s (bands at 35 k-points) on 16 vCPUs (AMD EPYC).", "r²SCAN+SOC single point with band energies (52 atoms, 3×3×3 k-mesh, with a search for the band edges over many further k-points): 1.7 min on 16 vCPUs (AMD EPYC).", "Together these used 70 vCPU-minutes.", "Of these, the runs added for a study of the band edges with spin–orbit coupling (methods run: r²SCAN, r²SCAN+SOC) used 44 vCPU-minutes.", "A calculation may also rest on runs that weren't added for it."]}}